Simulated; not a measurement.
{"formula": "SrCa5Po6", "space_group": "C2/m", "property": "orbital make-up of the electronic states", "method": {"name": "r²SCAN+rVV10, with Löwdin's projections of the states", "program": "our DFT code", "known_error": "In our tests on 61 crystals, our DFT code and VASP agreed within 0.05 eV on a centre and 1 point on a share nine times in ten, but another choice of orbitals often changes a share by 10 to 60% of itself, and typically moves a centre by 0.1 eV, or by 0.3 for an early metal's d and 0.7 for a metal's p."}, "notes": ["Our DFT code projects the states on free atoms' orbitals, made orthogonal by Löwdin's method, and our own script averages over energy, so counts and shares are approximate.", "A shell's centre is the mean energy of the middle 80% of its filled states, over all its element's atoms, and its marks are the means around their 10% and 90% points. Its count includes its share of the bonds, so a formally empty shell has one too.", "Energies are from the valence-band top, and states are counted down to −17 eV. A shell may have gaps between its marks, so its centre is a mean and needn't be a level. Weight in a distant band can pull a mark far out, and the centre too.", "The shares of the highest filled and the lowest empty state are means over any states that are degenerate with them. Those within 0.3 eV can differ, since a flatter band nearby can outweigh that state.", "The rest of the states lies in shells that aren't named, such as most elements' outer s, or in no orbital, as between the atoms. Most metals' empty p shells aren't projected on, so their neighbours' counts and shares take in part of that weight.", "The empty d shells of Sr and Ca are projected on for the shares, and not for the counts.", "The d shells of Sr and Ca are wide enough to take in part of the neighbours' states, so their weight in the filled states can be too high.", "These states are calculated without spin–orbit coupling, which would split Po 6p.", "The remaining notes are on the crystal's structure and ground state.", "Nearly all the compounds of Po from which the hull is built are copies of like elements' compounds, so a missing competing phase is likelier than usual.", "Without spin–orbit coupling, the gap in r²SCAN+rVV10 of a compound of Pb, Bi or Po can be far wider than the real one, as it is in PbTe and Bi₂Te₃.", "With spin–orbit coupling a gap in r²SCAN+rVV10 is usually too narrow, so it needn't be nearer the real one than the gap without."], "values": {"filled_shells": {"Po 6p": {"electrons_per_atom": 5.4, "centre_eV": -1.68, "lower_mark_eV": -2.9, "upper_mark_eV": -0.8}}, "shares_within_0.3_eV_of_the_valence_band_top_percent": {"Po 6p": 93, "Ca 3d": 4, "Sr 4d": 1, "the rest": 1}, "shares_within_0.3_eV_of_the_conduction_band_bottom_percent": {"Ca 3d": 73, "Sr 4d": 18, "Po 6p": 2, "the rest": 7}, "shares_of_the_highest_filled_state_percent": {"Po 6p": 99, "the rest": 1}, "shares_of_the_lowest_empty_state_percent": {"Ca 3d": 74, "Sr 4d": 19, "the rest": 6}}, "structure": {"cell": {"a": 8.027, "b": 13.902, "c": 8.025, "beta": 109.49}, "sites": [["Sr", "2a", 0, 0, 0], ["Ca", "2d", 0, 0.5, 0.5], ["Ca", "4g", 0, 0.3326, 0], ["Ca", "4h", 0, 0.1646, 0.5], ["Po", "4i", 0.2562, 0, 0.7463], ["Po", "8j", 0.2447, 0.3297, 0.7455]], "relaxed_in": "r²SCAN+rVV10", "starting_structure": "a guess, made by putting other elements into another crystal's structure, with its cell estimated from like compounds, by learned potentials and a fit to DFT's volumes"}, "ground_state": {"method": "r²SCAN+rVV10", "program": "our DFT code", "energy_above_hull_meV_per_atom": 5, "magnetic_order": "none"}, "run_times": {"this_property": ["Our DFT code, r²SCAN+rVV10 single point with density of states, 2 runs (12 atoms, 4×4×4 k-mesh, 648-point k-mesh for the density of states): 88 s to 1.8 min each on 16 vCPUs (Intel Xeon).", "Of these, the runs added for the analysis of the shells (methods run: r²SCAN+rVV10) used 23 vCPU-minutes.", "Of these, the runs added for the analysis of the band edges (methods run: r²SCAN+rVV10) used 29 vCPU-minutes.", "A calculation may also rest on runs that weren't added for it."]}}